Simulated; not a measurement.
{"series": "Ta adatoms at steps of Pd", "what_changes": "the step", "about": "These values are gathered from the members' own records, and the series may have further members that aren't given here. A pair of members is compared in the methods that have both. The methods disagree on it if two put it in opposite orders, each by more than any stated margin, and it's otherwise too close to tell if one is within that margin. Signs are counted likewise. A percentage is null where the mean size is within the margin. Agreement between methods doesn't show that they're right.", "quantities": [{"quantity": "barrier for hopping along the step's foot, in eV", "methods_and_checks": ["Plane-wave PAW in the DFT code. Sites and paths were searched on a learned potential that was corrected to each member's first method, and were converged in every semilocal one, while any hybrid's values are single points. The steps lie only four to six rows apart, and wider terraces weren't tried. That, the slab's thinness and its k-mesh can each move a small value by a large part of itself. A barrier for hopping is the highest saddle on the lowest route that was found from the adatom's lowest site to a copy of it, less that site's energy. Against 5 measured barriers along steps, r²SCAN+rVV10's median error is 35% (0.27 eV), and against 10 measured Ehrlich–Schwoebel barriers it is 0.15 eV (120% of their mean size), with 0.68 eV the worst. PBEsol's are 39% and 136%, and RPBE's 30% and 98%. Always guessing the median measured value would err by 18% and 0.05 eV (44%), so both miss our marks. It was noticed afterwards that one measured descent probably counts from a trap at the step's brink. Counted so, r²SCAN+rVV10's median error falls to 0.10 eV (85%), which still misses. Real steps have kinks, at which descent can be easier."], "members": [{"member": "a B step (with a triangular microfacet) of Pd(111)", "note": "Its own record lists a doubt, and the adatom is only metastable on the surface.", "PBEsol": 0.374, "r²SCAN+rVV10": 0.379, "RPBE": 0.205}, {"member": "an A step (with a square microfacet) of Pd(111)", "note": "Its own record lists a doubt, and the adatom is only metastable on the surface.", "PBEsol": 0.87, "r²SCAN+rVV10": 0.866, "RPBE": 0.829}], "agreement": {"margin": 0.02, "all methods": {"on_each_member's_sign": {"agree": 2, "disagree": 0}, "on_each_pair's_order": {"agree": 1, "disagree": 0}}, "r²SCAN+rVV10 against PBEsol": {"on_each_member's_sign": {"agree": 2, "disagree": 0}, "on_each_pair's_order": {"agree": 1, "disagree": 0}, "mean_difference": 0.0005, "mean_absolute_difference_as_percent_of_the_mean_size": 0.7, "mean_absolute_difference_in_changes_between_members_as_percent_of_their_mean_size": 1.8}, "RPBE against PBEsol": {"on_each_member's_sign": {"agree": 2, "disagree": 0}, "on_each_pair's_order": {"agree": 1, "disagree": 0}, "mean_difference": -0.105, "mean_absolute_difference_as_percent_of_the_mean_size": 16.9, "mean_absolute_difference_in_changes_between_members_as_percent_of_their_mean_size": 25.8}}}, {"quantity": "adsorption energy at the step's foot, in eV", "methods_and_checks": ["Plane-wave PAW in the DFT code. Sites and paths were searched on a learned potential that was corrected to each member's first method, and were converged in every semilocal one, while any hybrid's values are single points. The steps lie only four to six rows apart, and wider terraces weren't tried. That, the slab's thinness and its k-mesh can each move a small value by a large part of itself. An adsorption energy is from the clean slab and the free atom, and is negative where the atom binds. Against 26 measured adsorption energies of metal atoms, nearly all on metals, r²SCAN+rVV10's median error is 26% (0.53 eV; always guessing the measured median gives 15%), and it binds too strongly in 21. That misses our mark of 10%."], "members": [{"member": "a B step (with a triangular microfacet) of Pd(111)", "note": "Its own record lists a doubt, and the adatom is only metastable on the surface.", "PBEsol": -9.71, "r²SCAN+rVV10": -8.939, "RPBE": -8.023}, {"member": "a close-packed step of Pd(100)", "note": "Its own record lists a doubt, and the adatom is only metastable on the surface.", "PBEsol": -9.864, "r²SCAN+rVV10": -9.086, "RPBE": -8.185}, {"member": "an A step (with a square microfacet) of Pd(111)", "note": "Its own record lists a doubt, and the adatom is only metastable on the surface.", "PBEsol": -9.82, "r²SCAN+rVV10": -9.028, "RPBE": -8.14}], "agreement": {"margin": 0.02, "all methods": {"on_each_member's_sign": {"agree": 3, "disagree": 0}, "on_each_pair's_order": {"agree": 3, "disagree": 0}}, "r²SCAN+rVV10 against PBEsol": {"on_each_member's_sign": {"agree": 3, "disagree": 0}, "on_each_pair's_order": {"agree": 3, "disagree": 0}, "mean_difference": 0.78, "mean_absolute_difference_as_percent_of_the_mean_size": 8.0, "mean_absolute_difference_in_changes_between_members_as_percent_of_their_mean_size": 13.6}, "RPBE against PBEsol": {"on_each_member's_sign": {"agree": 3, "disagree": 0}, "on_each_pair's_order": {"agree": 3, "disagree": 0}, "mean_difference": 1.68, "mean_absolute_difference_as_percent_of_the_mean_size": 17.2, "mean_absolute_difference_in_changes_between_members_as_percent_of_their_mean_size": 5.2}}}, {"quantity": "energy at the step's foot, from the terrace, in eV", "methods_and_checks": ["Plane-wave PAW in the DFT code. Sites and paths were searched on a learned potential that was corrected to each member's first method, and were converged in every semilocal one, while any hybrid's values are single points. The steps lie only four to six rows apart, and wider terraces weren't tried. That, the slab's thinness and its k-mesh can each move a small value by a large part of itself. It is negative where the step's foot binds the adatom more strongly than the terrace does. It wasn't checked against measurements."], "members": [{"member": "a close-packed step of Pd(100)", "note": "Its own record lists a doubt, and the adatom is only metastable on the surface.", "PBEsol": -0.653, "r²SCAN+rVV10": -0.617, "RPBE": -0.505}, {"member": "an A step (with a square microfacet) of Pd(111)", "note": "Its own record lists a doubt, and the adatom is only metastable on the surface.", "PBEsol": -1.662, "r²SCAN+rVV10": -1.658, "RPBE": -1.446}], "agreement": {"margin": 0.02, "all methods": {"on_each_member's_sign": {"agree": 2, "disagree": 0}, "on_each_pair's_order": {"agree": 1, "disagree": 0}}, "r²SCAN+rVV10 against PBEsol": {"on_each_member's_sign": {"agree": 2, "disagree": 0}, "on_each_pair's_order": {"agree": 1, "disagree": 0}, "mean_difference": 0.02, "mean_absolute_difference_as_percent_of_the_mean_size": 1.7, "mean_absolute_difference_in_changes_between_members_as_percent_of_their_mean_size": 3.2}, "RPBE against PBEsol": {"on_each_member's_sign": {"agree": 2, "disagree": 0}, "on_each_pair's_order": {"agree": 1, "disagree": 0}, "mean_difference": 0.182, "mean_absolute_difference_as_percent_of_the_mean_size": 15.7, "mean_absolute_difference_in_changes_between_members_as_percent_of_their_mean_size": 6.7}}}]}